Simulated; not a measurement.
{"formula": "Mg2Pd2Pt3", "space_group": "C2/m", "property": "orbital make-up of the electronic states", "method": {"name": "r²SCAN, with Löwdin's projections of the states", "program": "our DFT code", "known_error": "In our tests on 61 crystals, our DFT code and VASP agreed within 0.05 eV on a centre and 1 point on a share nine times in ten, but another choice of orbitals often changes a share by 10 to 60% of itself, and typically moves a centre by 0.1 eV, or by 0.3 for an early metal's d and 0.7 for a metal's p."}, "notes": ["Our DFT code projects the states on free atoms' orbitals, made orthogonal by Löwdin's method, and our own script averages over energy, so counts and shares are approximate.", "A shell's centre is the mean energy of the middle 80% of its filled states, over all its element's atoms, and its marks are the means around their 10% and 90% points. Its count includes its share of the bonds, so a formally empty shell has one too.", "Energies are from the Fermi level, and states are counted down to −12 eV. A shell may have gaps between its marks, so its centre is a mean and needn't be a level. Weight in a distant band can pull a mark far out, and the centre too.", "Densities of states are of both spins, and are converged to about 5%, except beside narrow peaks and in dips. Those at the Fermi level are averaged over about 0.1 eV, so beside a steep edge they take in its tail.", "The rest of the states lies in shells that aren't named, such as most elements' outer s, or in no orbital, as between the atoms. Most metals' empty p shells aren't projected on, so their neighbours' counts and shares take in part of that weight.", "These states are calculated without spin–orbit coupling, which would split Pt 5d."], "structure": {"cell": {"a": 8.629, "b": 4.011, "c": 6.307, "beta": 99.97}, "sites": [["Mg", "4i", 0.2945, 0, 0.8437], ["Pd", "4i", 0.4192, 0, 0.2797], ["Pt", "2a", 0, 0, 0], ["Pt", "4i", 0.1382, 0, 0.4276]], "relaxed_in": "r²SCAN", "starting_structure": "a calculated one from the Alexandria database"}, "values": {"filled_shells": {"Pd 4d": {"electrons_per_atom": 9.4, "centre_eV": -2.8, "lower_mark_eV": -4.9, "upper_mark_eV": -1.0}, "Pt 5d": {"electrons_per_atom": 9.2, "centre_eV": -3.03, "lower_mark_eV": -5.1, "upper_mark_eV": -0.8}}, "states_at_the_fermi_level_per_eV_per_atom": 0.66, "mean_states_per_eV_per_atom_in_ranges_from_the_fermi_level": {"−1.5 to 0 eV": 1.05, "−0.3 to 0 eV": 0.75, "0 to 0.3 eV": 0.4, "0 to 1.5 eV": 0.36}, "shares_at_the_fermi_level_percent": {"Pt 5d": 60, "Pd 4d": 27, "the rest": 14}, "states_at_the_fermi_level_per_eV_per_atom_of_its_element": {"Pd 4d": 0.62, "Pt 5d": 0.92}}, "ground_state": {"method": "r²SCAN", "program": "our DFT code", "energy_above_hull_meV_per_atom": 51, "magnetic_order": "none"}, "notes_on_the_results": {"notes": ["Within 1.5 eV of the Fermi level the density of states, per eV and atom and averaged over about 0.1 eV, is highest (1.78) at −1.40 eV. Within 1.5 eV of the Fermi level it is lowest (0.30) at +1.40 eV."]}, "run_times": {"this_property": ["Our DFT code, r²SCAN single point with density of states (7 atoms, 600 k-points, 3,564-point k-mesh for the density of states): 32 s on 16 vCPUs (AMD EPYC)."]}}